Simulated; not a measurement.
{"formula": "Er3Al5O12", "space_group": "Ia-3d", "property": "formation and cohesive energy", "units": {"formation energy": "eV per atom"}, "notes": ["The measured volume is a single paper's, mostly at room temperature, and other papers' can differ from it by 1 or 2%.", "These energies are for 0 K, without zero-point motion, and without spin–orbit coupling unless their method names it.", "The starting structure is a measured one from the Crystallography Open Database, with 80 atoms in the primitive cell.", "Our PAW files hold the 4f electrons of Er in the core, as those of a trivalent ion, so its 4f moments and levels are left out unless a method treats that shell by name.", "A method without structure_from relaxed the crystal itself. Its time sums all of its runs on this crystal, with any search of magnetic orders. A method with structure_from starts from that ground state, whose runs its time leaves out, and so does one with relaxed_again_from, which then relaxes the crystal by its own method. Runs on elements and free atoms, which many crystals share, are mostly left out too. Machines differ, so like runs' times can differ severalfold. K-points are counted before symmetry."], "calculated": {"the local density approximation": [{"method": "LDA", "program": "our DFT code", "notes": ["Its PAW files were made for PBE, and in tests two programs' LDA formation energies typically differed by 0.01 eV per atom, and by 0.02 in oxides."], "values": {"formation energy": -3.681}, "volume_above_measured_percent": -4.4, "vCPU_hours": 0.54, "longest_run": "Our DFT code, LDA relaxation (80 atoms, 3×3×3 k-mesh, 5 steps): 29 s on 16 vCPUs (AMD EPYC)"}], "GGAs": [{"method": "BLYP", "program": "our DFT code", "values": {"formation energy": -3.468}, "volume_above_measured_percent": 4.0, "vCPU_hours": 0.76, "longest_run": "Our DFT code, BLYP relaxation (80 atoms, 3×3×3 k-mesh, 6 steps): 66 s on 16 vCPUs (AMD EPYC)"}, {"method": "PBE", "program": "our DFT code", "values": {"formation energy": -3.267}, "volume_above_measured_percent": 1.6, "vCPU_hours": 0.66, "longest_run": "Our DFT code, PBE relaxation (80 atoms, 3×3×3 k-mesh, 5 steps): 49 s on 16 vCPUs (Intel Xeon)"}, {"method": "PBEsol", "program": "our DFT code", "values": {"formation energy": -3.368}, "volume_above_measured_percent": -1.5, "vCPU_hours": 0.68, "longest_run": "Our DFT code, PBEsol relaxation (80 atoms, 3×3×3 k-mesh, 4 steps): 42 s on 16 vCPUs (Intel Xeon)"}, {"method": "revPBE", "program": "our DFT code", "values": {"formation energy": -3.097}, "volume_above_measured_percent": 3.6, "vCPU_hours": 0.51, "longest_run": "Our DFT code, revPBE relaxation (80 atoms, 3×3×3 k-mesh, 5 steps): 31 s on 16 vCPUs (AMD EPYC)"}, {"method": "RPBE", "program": "our DFT code", "values": {"formation energy": -3.077}, "volume_above_measured_percent": 4.2, "vCPU_hours": 0.91, "longest_run": "Our DFT code, RPBE relaxation (80 atoms, 3×3×3 k-mesh, 6 steps): 97 s on 16 vCPUs (Intel Xeon)"}], "GGAs with dispersion forces": [{"method": "BEEF-vdW", "program": "VASP 6.6.1", "values": {"formation energy": -3.318}, "volume_above_measured_percent": 2.4}, {"method": "optB86b-vdW", "program": "VASP 6.6.1", "values": {"formation energy": -3.504}, "volume_above_measured_percent": -0.1}, {"method": "optB88-vdW", "program": "VASP 6.6.1", "values": {"formation energy": -3.614}, "volume_above_measured_percent": 0.6}, {"method": "PBE+D3", "program": "our DFT code", "values": {"formation energy": -3.353}, "volume_above_measured_percent": -0.3, "vCPU_hours": 0.69, "longest_run": "Our DFT code, PBE+D3 relaxation (80 atoms, 3×3×3 k-mesh, 5 steps): 46 s on 16 vCPUs (AMD EPYC)"}, {"method": "rev-vdW-DF2", "program": "VASP 6.6.1", "values": {"formation energy": -3.495}, "volume_above_measured_percent": 0.1}, {"method": "revPBE+D3", "program": "our DFT code", "values": {"formation energy": -3.266}, "volume_above_measured_percent": -0.3, "vCPU_hours": 0.66, "longest_run": "Our DFT code, revPBE+D3 relaxation (80 atoms, 3×3×3 k-mesh, 5 steps): 61 s on 16 vCPUs (Intel Xeon)"}, {"method": "rVV10", "program": "VASP 6.6.1", "values": {"formation energy": -3.498}, "volume_above_measured_percent": 2.6}, {"method": "vdW-DF-cx", "program": "VASP 6.6.1", "values": {"formation energy": -3.444}, "volume_above_measured_percent": -0.7}, {"method": "vdW-DF2", "program": "VASP 6.6.1", "values": {"formation energy": -3.662}, "volume_above_measured_percent": 5.6}, {"method": "vdW-DF3-opt2", "program": "VASP 6.6.1", "values": {"formation energy": -3.532}, "volume_above_measured_percent": -0.3}], "meta-GGAs": [{"method": "LAK", "program": "VASP 6.6.1", "values": {"formation energy": -3.575}, "volume_above_measured_percent": 0.5}, {"method": "MS2", "program": "VASP 6.6.1", "values": {"formation energy": -3.402}, "volume_above_measured_percent": -1.8}, {"method": "revTPSS", "program": "VASP 6.6.1", "notes": ["In our tests this functional took one or more elements, which it isn't run on, to energies that seem too low by over 0.1 eV per atom. A compound could do the same."], "values": {"formation energy": -3.345}, "volume_above_measured_percent": -0.3}, {"method": "r²SCAN", "program": "our DFT code", "values": {}, "volume_above_measured_percent": -1.3, "vCPU_hours": 0.3, "H100_GPU_hours": 0.0011, "longest_run": "Our DFT code, r²SCAN single point (80 atoms, 4×4×4 k-mesh): 57 s on 4 vCPUs (Intel Xeon 6975P-C)"}, {"method": "r²SCAN", "program": "VASP 6.6.1", "values": {}, "volume_above_measured_percent": -1.2}, {"method": "r²SCAN+D3", "program": "our DFT code", "values": {"formation energy": -3.654}, "volume_above_measured_percent": -2.1, "vCPU_hours": 0.39, "longest_run": "Our DFT code, r²SCAN+D3 single point (80 atoms, 3×3×3 k-mesh, spin-polarised): 18 s on 16 vCPUs (Intel Xeon)"}, {"method": "r²SCAN+D4", "program": "our DFT code", "values": {}, "volume_above_measured_percent": -1.9, "vCPU_hours": 0.39, "longest_run": "Our DFT code, r²SCAN+D4 single point (80 atoms, 3×3×3 k-mesh, spin-polarised): 21 s on 16 vCPUs (Intel Xeon)"}, {"method": "r²SCAN+rVV10", "program": "our DFT code", "values": {}, "volume_above_measured_percent": -2.0, "vCPU_hours": 0.42, "longest_run": "Our DFT code, r²SCAN+rVV10 single point with band energies (80 atoms, 3×3×3 k-mesh, bands at 8 k-points): 19 s on 16 vCPUs (Intel Xeon)"}, {"method": "SCAN", "program": "VASP 6.6.1", "values": {"formation energy": -3.634}, "volume_above_measured_percent": -2.0}], "hybrid functionals": [{"method": "B3LYP", "program": "our DFT code", "values": {}, "volume_above_measured_percent": 0.9, "vCPU_hours": 7.1, "H100_GPU_hours": 0.0011, "longest_run": "Our DFT code, B3LYP relaxation (80 atoms, 2×2×2 k-mesh, 5 steps): 11 min on 32 vCPUs (Intel Xeon)"}, {"method": "HSE06", "program": "our DFT code", "values": {}, "volume_above_measured_percent": -1.3, "vCPU_hours": 3.7, "H100_GPU_hours": 0.0011, "longest_run": "Our DFT code, HSE06 relaxation (80 atoms, 2×2×2 k-mesh, 4 steps): 4.3 min on 32 vCPUs (AMD EPYC)"}, {"method": "HSE06+D3", "program": "our DFT code", "values": {"formation energy": -3.522}, "volume_above_measured_percent": -3.5, "vCPU_hours": 5.4, "longest_run": "Our DFT code, HSE06 single point (80 atoms, 2×2×2 k-mesh): 6.3 min on 16 vCPUs (Intel Xeon)"}, {"method": "HSEsol", "program": "our DFT code", "values": {}, "volume_above_measured_percent": -3.4, "vCPU_hours": 3.8, "H100_GPU_hours": 0.0011, "longest_run": "Our DFT code, HSEsol relaxation (80 atoms, 2×2×2 k-mesh, 5 steps): 5.0 min on 32 vCPUs (AMD EPYC)"}, {"method": "PBE0", "program": "our DFT code", "values": {}, "volume_above_measured_percent": -1.3, "vCPU_hours": 6.4, "H100_GPU_hours": 0.0029, "longest_run": "Our DFT code, PBE0 relaxation (80 atoms, 2×2×2 k-mesh, 4 steps): 10 min on 32 vCPUs (Intel Xeon)"}, {"method": "r²SCAN0", "program": "our DFT code", "values": {}, "volume_above_measured_percent": -2.8, "vCPU_hours": 4.0, "H100_GPU_hours": 0.0011, "longest_run": "Our DFT code, r²SCAN0 relaxation (80 atoms, 2×2×2 k-mesh, 5 steps): 5.1 min on 32 vCPUs (AMD EPYC)"}, {"method": "r²SCANh", "program": "our DFT code", "values": {}, "volume_above_measured_percent": -1.9, "vCPU_hours": 2.8, "H100_GPU_hours": 0.002, "longest_run": "Our DFT code, r²SCANh relaxation (80 atoms, 2×2×2 k-mesh, 4 steps): 3.7 min on 32 vCPUs (AMD EPYC)"}]}, "without_a_value": [{"methods": ["AM05 in VASP"], "why": "It ran, and gave no value of this that we count. Its report says: Elemental O couldn't be calculated in AM05, so there is no formation energy."}, {"methods": ["OFR2 in VASP"], "why": "Our set-up doesn't run it."}], "notes_on_the_results": {"notes_on_several_methods": [{"methods": ["r²SCAN", "r²SCAN+D4", "r²SCAN+rVV10"]}]}}